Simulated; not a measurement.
{"formula": "AgTcF5", "space_group": "C2/c", "property": "altermagnetism and spin splitting", "method": {"name": "r²SCAN", "program": "dft", "known_error": "Its classing of a given order agreed with a second analysis for all 137 antiferromagnets in our tests, and r²SCAN overstated the largest splitting by 40% in the one metal that we set against photoemission (Yang et al., arXiv:2405.12575)."}, "notes": ["These values belong to the calculated collinear order, which may well not be the real one, and another order would have others.", "In the calculated order, spins are opposed in all of the Tc–Tc pairs at 3.92 Å and in none at 5.59 Å. The real crystal's pattern can be another.", "The remaining notes are on the crystal's structure and ground state.", "r²SCAN can choose the wrong magnetic order, or give one to a crystal that really has none."], "caution": "Some of these results are doubtful; see the notes after them.", "values": {"is_altermagnet": true, "largest_spin_moment_within_a_sphere_μB": 1.66, "wave_type": "d", "mean_splitting_in_the_top_1_eV_of_filled_states_eV": 0.025, "mean_splitting_in_the_bottom_1_eV_of_empty_states_eV": 0.008, "largest_splitting_in_those_filled_states_eV": 0.109, "is_clearly_below_other_sorts_of_order": false, "best_other_order_less_best_altermagnet_meV_per_magnetic_atom": 0.0}, "structure": {"cell": {"a": 8.914, "b": 6.752, "c": 7.844, "beta": 112.26}, "sites": [["Ag", "4e", 0, 0.4822, 0.25], ["Tc", "4a", 0, 0, 0], ["F", "4e", 0, 0.0504, 0.25], ["F", "8f", 0.0572, 0.275, 0.9973], ["F", "8f", 0.2233, 0.0756, 0.6105]], "relaxed_in": "r²SCAN", "starting_structure": "a calculated one from the Alexandria database"}, "ground_state": {"method": "r²SCAN", "program": "dft", "energy_above_hull_meV_per_atom": 11, "magnetic_order": "antiferromagnetic"}, "notes_on_the_results": {"notes": ["It is an altermagnet, of d-wave type. No translation or inversion takes one spin's atoms to the other's, but a twofold rotation does. So the two spins' bands are split, with a sign that changes across two surfaces through Γ. Of the orders that were searched, the best that isn't an altermagnet lies within 0.5 meV per Tc of it, which is too close to rank. That compares the best order of each sort on the structure and k-points of the search's rougher runs, and so leaves out what each gains by relaxing. An order that alternates from cell to cell is no altermagnet. For each of the 5 distinct ways to double the cell, the one that is most like this order was also run, with no atom moved from this order's own relaxed structure. The lowest of those, which alternates across the (110) planes, lies within 0.5 meV per Tc of it, which is too close to rank. The energy that is given for the best other order counts the lowest of the doubled cells too.", "The splittings leave out spin–orbit coupling, and are between each band and the same band of the other spin at its k-point. A mean splitting is over a mesh of 1,009 k-points that is skewed to keep off the planes where symmetry allows no splitting. The largest splitting found in the top 1 eV of the filled states is 0.11 eV, between −0.75 and −0.64 eV from the valence top, at a point near k = (0.23, 0.22, −0.26). Bands are paired in order of energy, which understates a splitting where they cross. Here k is in the reciprocal axes of the conventional cell.", "The remaining notes are on the crystal's structure and ground state.", "Another structure of this formula, one built by analogy with a form of AgCoF₅, in space group C2/c too but with its atoms arranged differently, lies 6 meV per atom below the crystal.", "Without a U, the gap in r²SCAN of a compound with moments on an open d shell can be several times too narrow."]}, "run_times": {"this_property": ["r²SCAN single point with band energies (14 atoms, 192 k-points, bands at 504 k-points, spin-polarised): 2.4 min on 16 vCPUs (Intel Xeon).", "r²SCAN single point, 6 runs (spin-polarised): from 19 s (14 atoms, 128 k-points) to 92 s (28 atoms, 64 k-points) on 16 vCPUs (Intel Xeon), summing to 4.4 min.", "Together these used 1.8 vCPU-hours."]}}